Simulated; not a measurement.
{"formula": "GaTaO4", "space_group": "Cmmm", "property": "electric field gradients and quadrupole couplings", "method": {"name": "r²SCAN", "program": "dft", "known_error": "In our tests on 74 crystals, 83 quadrupole couplings of various elements lay typically 10% from the measured ones, and within 25% four times in five, though small ones can be far off."}, "notes": ["The gradients are for atoms at rest. Vzz is the tensor's principal value of largest size. A coupling is the size of eQVzz/h, for the isotope's tabulated quadrupole moment Q (Stone, IAEA, INDC(NDS)-0833, 2021). A site's number counts its element's sites in the structure's order.", "Spin–orbit coupling is left out, which can move the gradients at and beside Ta. In our tests it moved some heavy elements' by next to nothing, and Bi's in Bi₂Se₃ by over half.", "The remaining notes are on the crystal's structure and ground state.", "The gap in r²SCAN is typically 20 to 30% too narrow, by our tests."], "caution": "Some of these results are doubtful; see the notes after them.", "structure": {"cell": {"a": 6.472, "b": 6.667, "c": 3.025}, "sites": [["Ga", "2a", 0, 0, 0], ["Ta", "2c", 0.5, 0, 0.5], ["O", "4h", 0.1956, 0, 0.5], ["O", "4i", 0, 0.3061, 0]], "relaxed_in": "r²SCAN", "starting_structure": "a calculated one from the Alexandria database"}, "values": {"sites": {"Ga": {"Vzz_1e21_V_per_m2": 5.52, "asymmetry": 0.71, "Vzz_axis": "along b (towards a neighbouring O)", "isotope": "69Ga", "quadrupole_coupling_size_MHz": 22.8, "highest_NQR_line_MHz": 12.3}, "Ta": {"Vzz_1e21_V_per_m2": 18.8, "asymmetry": 0.82, "isotope": "181Ta", "quadrupole_coupling_size_MHz": 1440, "highest_NQR_line_MHz": 286}, "O1": {"Vzz_1e21_V_per_m2": -5.57, "asymmetry": 0.62, "isotope": "17O", "quadrupole_coupling_size_MHz": 3.45, "highest_NQR_line_MHz": 0.972}, "O2": {"Vzz_1e21_V_per_m2": 4.43, "asymmetry": 0.94, "isotope": "17O", "quadrupole_coupling_size_MHz": 2.74, "highest_NQR_line_MHz": 0.732}}}, "ground_state": {"method": "r²SCAN", "program": "dft", "energy_above_hull_meV_per_atom": 30, "magnetic_order": "none"}, "notes_on_the_results": {"notes": ["By Löwdin's projections, Ga's p orbital along the axis of Vzz holds 0.42 electrons, and the two across it 0.42 each on average. These counts move charge from anions to cations, so they compare only between sites with like neighbours, and to about 0.03 electron. In our tests an imbalance of under 0.2 electron followed the gradient poorly.", "Where the asymmetry is near 1, Vzz's sign and axis say little.", "The remaining notes are on the crystal's structure and ground state.", "The crystal lies 30 meV per atom above another structure of this formula, one built by analogy with a form of InTaO₄, in space group P2/c."]}, "run_times": {"this_property": ["r²SCAN single point with electric field gradients (6 atoms, 576 k-points): 6 s on 4 vCPUs (AMD EPYC).", "r²SCAN single point (6 atoms, 576 k-points): 5 s on 4 vCPUs (AMD EPYC).", "Together these used 44 vCPU-seconds."]}}